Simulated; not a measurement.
{"property": "XPS core-level shifts at a defect", "host": "wurtzite GaN", "formula": "GaN", "space_group": "P6_3mc", "defect": "B on a site of Ga next to F on a site of N", "symbol": "B_Ga–F_N(+2)", "charge": 2, "series": ["Core-level shifts of F in wurtzite GaN", "Core-level shifts of B in wurtzite GaN", "Core-level shifts of the host's atoms around a guest on a site of Ga next to F on a site of N in wurtzite GaN"], "method": "Every value is calculated by DFT, and not measured, in the plane-wave PAW program VASP 6.6.1. The cell has 156 sites, on a lattice from r²SCAN in our DFT code, with one mean-value k-point, a cutoff of 410 eV, a finer grid for the density than usual and the PAW files B_GW, F, Ga_d_GW and N. The start is the lowest state of this charge in an earlier search of many sites, shapes and spins, in r²SCAN and HSE06. Its relaxation is in the meta-GGA r²SCAN, as a closed shell. That state's bonds, charges and core levels are used to choose at most three atoms, within 5.5 Å of the defect. On that structure, r²SCAN, the screened hybrid HSE06 and the GGA PBEsol give each one's binding energy as the difference of two total energies (ΔSCF), without and with a whole core hole. Its electron leaves the cell, the valence electrons relax, and the atoms and the other core electrons are held. The hole has no spin, and there is no spin–orbit coupling. Such an energy holds a constant of the PAW file, so only its shift is given, from a reference in the same supercell. Our own code aligns each cell with the perfect one by its far atoms' core levels, and takes out the potential of a charged defect's images, as Kumagai and Oba's point charges (Phys. Rev. B 89, 195205) in the crystal's calculated static permittivity. Bader charges are from critic2, with the smooth valence density summed in the whole density's basins, so they can differ from all-electron ones. The warm-ups start from neutral atoms' density, which in a charged cell draws a harmless warning from VASP's mixer (BRMIX).", "definitions": "A positive shift is to a higher binding energy. It's that between two peaks of one sample, with one Fermi level, in the limit of few defects. A defect that moves the Fermi level also moves all the peaks together, which isn't counted. A charged defect's own potential is counted, with no screening by free carriers or by a nearby defect of the other sign. The initial-state part is from the Kohn–Sham core level in the ground state, and the screening part is the rest, which is negative where the electrons screen the hole better than at the reference. The final state is the one that an SCF with a closed shell reached, and there are no satellites, widths or intensities. Few atoms lie beside a dilute defect, so a shift doesn't show that its peak could be seen. A small v is a vacancy.", "lab_check": "This method missed its lab check, whose mark was a mean miss of 25%. On 36 shifts of a host's atom with one or two known bonds changed, r²SCAN's mean miss was 0.63 eV, or 56% of the measured shifts' mean size (59% in HSE06 and 52% in PBEsol). Of the 34 that were measured at 0.3 eV or more, it gave 33 the right sign and 1 almost no shift, but it gave the smaller shift of Si–H in silicon the wrong sign. All are lines of O, C, Si, Ge or As, so no metal's line was checked, and none was measured at a lone defect in a bulk crystal. They are of the same bond at a surface, at an interface or in a film, where its strain, screening and charge differ. Our shift was too large in 13 of the 14 where our defect was charged (mostly O–H), and too small in 15 of the 22 where it was neutral. On 6 shifts between two forms of a guest, mostly in heavily doped or implanted samples, r²SCAN's mean miss was 2.55 eV (89%), with every sign right. Most of that miss is from two shifts in SiO₂ between forms of opposite charge, which it made about 2.5 times too large.", "known_error": "In our tests in r²SCAN, a cell about twice as large moved 35 shifts at 16 charged defects by a mean 0.02 eV (1.5% of their mean size) and at most 0.08, and 12 shifts at 6 neutral ones by a mean 0.04 eV (6%) and at most 0.15, at a deep defect in silicon. A cutoff of 600 eV with harder PAW files for the light elements moved 20 shifts by a mean 0.01 eV (0.7%). Like atoms' core levels in the perfect cells differ by up to 0.04 eV, and mostly by under 0.01, so a shift of under 0.1 eV means little. Searching 61 defects again, with three times the random moves, found a lower state at 7 of their 183 stable charges (4%).", "notes": ["In our test on one pair of gas molecules, the frozen core of this PAW file for B made the B 1s shift 7% larger than all-electron ΔSCF's in PySCF."], "lines": [{"line": "F 1s", "atom": "F1", "which": "the defect's own F", "neighbours_in_r²SCAN": "3 Ga at 2.08 to 2.13 Å", "Bader_charge_in_r²SCAN_e": -0.81, "against": "the line of F_N(+2) in the same crystal", "shift_eV": {"r²SCAN": -0.26, "HSE06": -0.29, "PBEsol": -0.24}, "agreement_between_methods": "The three methods agree on the sign. They span 0.05 eV, or 19% of their mean size.", "parts_in_r²SCAN_eV": {"initial_state": -0.44, "screening": 0.18}, "alignment_and_images_included_in_r²SCAN_eV": -0.07, "reference_sites_in_r²SCAN": [{"neighbours": "4 Ga at 2.19 to 2.28 Å", "Bader_charge_e": -0.83}]}, {"line": "B 1s", "atom": "B2", "which": "the defect's own B", "neighbours_in_r²SCAN": "3 N at 1.52 to 1.53 Å", "Bader_charge_in_r²SCAN_e": 2.2, "against": "the line of B_Ga(0) in the same crystal", "shift_eV": {"r²SCAN": 0.69, "HSE06": 0.76, "PBEsol": 0.59}, "agreement_between_methods": "The three methods agree on the sign. They span 0.17 eV, or 25% of their mean size.", "parts_in_r²SCAN_eV": {"initial_state": 0.63, "screening": 0.06}, "alignment_and_images_included_in_r²SCAN_eV": 0.64, "reference_sites_in_r²SCAN": [{"neighbours": "4 N at 1.66 to 1.68 Å", "Bader_charge_e": 2.17}]}, {"line": "N 1s", "atom": "N4", "which": "the N whose bonds the defect changes most, or one of several such, which is on or near a site of its own, 1.5 Å from the nearest part of the defect", "neighbours_in_r²SCAN": "1 B at 1.52 Å and 3 Ga at 2.03 to 2.04 Å", "Bader_charge_in_r²SCAN_e": -1.82, "against": "the line of N in the perfect crystal", "shift_eV": {"r²SCAN": 1.26, "HSE06": 1.27, "PBEsol": 1.2}, "agreement_between_methods": "The three methods agree on the sign. They span 0.07 eV, or 6% of their mean size.", "parts_in_r²SCAN_eV": {"initial_state": 1.19, "screening": 0.07}, "alignment_and_images_included_in_r²SCAN_eV": 0.57, "reference_sites_in_r²SCAN": [{"neighbours": "4 Ga at 1.95 Å", "Bader_charge_e": -1.61}]}], "structure_in_r²SCAN": {"shape": "One F lies on a 4-fold site of N, with 3 Ga at 2.08 to 2.13 Å. One B lies 0.53 Å from a 4-fold site of Ga, with 3 N at 1.52 to 1.53 Å. Those two atoms are 2.74 Å apart.", "largest_force_eV_per_Å": 0.04, "triplet_above_the_closed_shell_at_this_structure_and_k_point_eV": 3.06, "nearest_and_most_shifted_atoms": {"columns": "atom, x, y and z (Å from the defect's middle), Bader charge (e), and initial-state shift (eV; B 1s, F 1s, Ga 2p and N 1s) from its own site in the perfect crystal, or for one of the defect's own atoms from its reference", "rows": ["F1 1.123 -0.648 -0.450 -0.81 -0.44", "B2 -1.122 0.649 0.450 +2.20 +0.63", "N3 -2.073 -0.326 -0.233 -1.82 +1.19", "N4 -0.758 1.960 -0.234 -1.82 +1.19", "N5 -0.779 0.453 1.928 -1.81 +1.17", "Ga6 2.695 0.478 0.317 +1.65 +1.36", "Ga7 0.936 -2.577 0.318 +1.65 +1.37", "Ga8 0.937 -0.541 -2.574 +1.65 +1.36", "Ga9 -3.890 0.438 0.300 +1.61 +0.80", "Ga10 -2.328 3.153 0.295 +1.61 +0.80", "Ga11 -2.300 -0.510 2.834 +1.61 +0.73", "Ga12 -0.705 2.253 2.830 +1.61 +0.74", "N13 4.123 -0.544 -0.380 -1.60 +0.79", "N14 2.535 -3.304 -0.381 -1.60 +0.81", "N15 2.529 0.396 -2.960 -1.60 +0.82", "N16 0.920 -2.390 -2.960 -1.61 +0.82", "N17 0.900 -2.349 2.203 -1.60 +0.95", "Ga18 0.848 -0.490 2.754 +1.63 +1.06"]}, "references": {"B_Ga(0)": "One B lies on a 4-fold site of Ga, with 4 N at 1.66 to 1.68 Å.", "F_N(+2)": "One F lies on a 4-fold site of N, with 4 Ga at 2.19 to 2.28 Å."}, "primitive_cell_Å": ["3.1839 0.0000 0.0000", "-1.5920 2.7574 0.0000", "0.0000 0.0000 5.1846"], "supercell_matrix": [[3, -1, 1], [-2, -3, 2], [1, -2, -2]], "nearest_image_Å": 12.6}, "run_times": ["r²SCAN relaxation in VASP, with core levels and a triplet's single point, 3 runs (156 atoms): 773 to 1,129 s each on 16 vCPUs (AMD EPYC).", "r²SCAN relaxation of the perfect cell in VASP, with core levels (156 atoms): 701 s on 16 vCPUs (AMD EPYC).", "r²SCAN single point in VASP, and its Bader charges in critic2, 4 runs (156 atoms): 518 to 862 s each on 16 vCPUs (AMD EPYC).", "r²SCAN single points without a core hole and with each, in VASP, from a semilocal warm-up, 4 runs (156 atoms): 958 to 1,322 s each on 16 vCPUs (AMD EPYC).", "HSE06 single point without a core hole, in VASP, from a semilocal warm-up, 4 runs (156 atoms): 2,788 to 3,695 s each on 16 vCPUs (AMD EPYC).", "HSE06 single point with a core hole, in VASP, from a semilocal warm-up, 6 runs (156 atoms): 1,786 to 3,754 s each on 16 vCPUs (AMD EPYC, Intel Xeon).", "PBEsol single points without a core hole and with each, in VASP, from a semilocal warm-up, 4 runs (156 atoms): 486 to 1,369 s each on 16 vCPUs (AMD EPYC, Intel Xeon).", "PBEsol single point without a core hole, in VASP, from a semilocal warm-up (156 atoms): 181 s on 16 vCPUs (Intel Xeon)."]}